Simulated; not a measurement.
{"formula": "Na2SrHgF8", "space_group": "P2/m", "property": "band gap", "method": {"name": "HSE06, without phonons or spin–orbit coupling, but for the values that name the coupling", "program": "dft", "known_error": "We have no test on such magnets, and in our tests on 44 magnetic insulators of 3d metals HSE06 missed the measured gap by 0.7 eV on average."}, "notes": ["Whether the gap is direct is judged in the zone of the magnetic cell, which is twice as large as the crystal's primitive cell and folds its bands.", "That is with the moments along c, and is only an estimate, since a magnet's band edges may be other states in the two methods.", "The remaining notes are on the crystal's structure and ground state.", "r²SCAN can choose the wrong magnetic order, or give one to a crystal that really has none."], "caution": "The crystal's structure or ground state is in some doubt; see the notes after the results.", "structure": {"cell": {"a": 4.063, "b": 7.641, "c": 5.486, "beta": 95.26}, "sites": [["Na", "2i", 0, 0.2476, 0], ["Sr", "1g", 0.5, 0, 0.5], ["Hg", "1h", 0.5, 0.5, 0.5], ["F", "2m", 0.0189, 0, 0.7543], ["F", "2n", 0.0637, 0.5, 0.2667], ["F", "4o", 0.4479, 0.2819, 0.7367]], "relaxed_in": "r²SCAN", "starting_structure": "a calculated one from the Alexandria database"}, "values": {"band_gap_eV": 1.02, "gap_type": "indirect", "least_direct_gap_eV": 1.08, "band_gap_with_spin_orbit_eV": 1.03, "sizes_of_the_largest_moments_within_atomic_spheres_μB": {"Hg": 0.54, "F": 0.25}}, "ground_state": {"method": "r²SCAN", "program": "dft", "energy_above_hull_meV_per_atom": 51, "band_gap_eV": 0.09, "band_gap_with_spin_orbit_eV": 0.09, "magnetic_order": "antiferromagnetic", "kind_of_order_is_decided_in_this_method": false}, "notes_on_the_results": {"notes": ["The gap with spin–orbit coupling is HSE06's, plus the 0.01 eV that the coupling adds to the gap in r²SCAN on this structure.", "The coupling changes the ground state's gap by at most a third, and on average narrows its direct gaps by under a third of the least one, so the bands are taken not to be inverted by it.", "The remaining notes are on the crystal's structure and ground state.", "The magnetic order is undecided, since the lowest states are too close to rank with confidence."]}, "run_times": {"this_property": ["HSE06 single point with band energies, 2 runs (24 atoms, 24 k-points, spin-polarised): 2.0 min (bands at 5 k-points) and 2.6 min (bands at 6 k-points) on 16 vCPUs (Intel Xeon)."]}}